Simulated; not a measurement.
{"formula": "BaAgAuSe2", "space_group": "Cmme", "property": "Seebeck coefficient against doping and temperature", "of": {"carriers": "holes"}, "method": {"name": "Boltzmann equation at a constant relaxation time, on r²SCAN's bands with spin–orbit coupling and without rVV10", "program": "The DFT code and BoltzTraP2 26.3.1", "known_error": "In our tests on 18 doped crystals with gaps under 1 eV in r²SCAN, it missed 76 measured coefficients by 24 μV/K in the median, and nine in ten by under 100."}, "notes": ["BoltzTraP2 interpolated the bands from 380 k-points that symmetry leaves distinct, and misses further points near the edges by about 1 meV.", "Each mass is that of one parabolic band with as many holes and the same conductivity or Seebeck coefficient. Those are of the holes alone, and count the undoped crystal's own among them.", "The values without an axis are for grains of all orientations side by side.", "While one sign of carrier conducts, the coefficient depends on how the relaxation time changes with energy, and not on its length. The second set of values has scattering in proportion to the density of states, which in doped crystals missed measurements by more, nearly always falling short, and sometimes had the wrong sign.", "The highest power factor is sought among the dopings of 10¹⁷ to 10²¹ per cm³ that give the coefficient the carriers' own sign, and leave the Fermi level within 0.5 eV of the gap.", "Doping only moves the Fermi level in the static crystal's bands, which is crude at 10²¹ per cm³. Phonon drag and polarons are left out, and whether the crystal can be so doped or so heated isn't calculated.", "The remaining notes are on the crystal's structure and ground state.", "r²SCAN+rVV10 puts Cu's and Ag's filled d levels too high, so such a compound's gap is typically 0.6 to 1.1 eV too narrow, and can close."], "caution": "Some of these results are doubtful; see the notes after them.", "values": {"net_doping_per_cm3": [1e+18, 1e+19, 1e+20, 1e+21], "seebeck_coefficient_microvolt_per_K": {"300 K": [397, 207, 67, null], "600 K": [490, 295, 125, 47], "900 K": [422, 351, 172, 67]}, "seebeck_coefficient_with_scattering_by_density_of_states_microvolt_per_K": {"300 K": [344, 160, 36, null], "600 K": [433, 239, 74, -26], "900 K": [446, 288, 108, -19]}, "seebeck_coefficient_by_axis_microvolt_per_K": {"a": {"300 K": [400, 210, 69, null], "600 K": [494, 299, 130, 52], "900 K": [516, 359, 180, 71]}, "b": {"300 K": [391, 201, 61, null], "600 K": [480, 285, 114, 23], "900 K": [313, 335, 156, 42]}, "c": {"300 K": [405, 215, 73, null], "600 K": [498, 303, 128, 74], "900 K": [237, 354, 175, 101]}}, "conductivity_over_relaxation_time_1e18_per_ohm_m_s": {"300 K": [0.076, 0.75, 6.6, null], "600 K": [0.07, 0.69, 6.2, 37], "900 K": [0.075, 0.62, 5.7, 35]}, "conductivity_over_relaxation_time_by_axis_1e18_per_ohm_m_s": {"a": {"300 K": [0.13, 1.3, 12, null], "600 K": [0.12, 1.2, 11, 79], "900 K": [0.13, 1.1, 11, 73]}, "b": {"300 K": [0.08, 0.77, 6.2, null], "600 K": [0.068, 0.67, 5.7, 24], "900 K": [0.075, 0.57, 5.0, 22]}, "c": {"300 K": [0.017, 0.17, 1.7, null], "600 K": [0.016, 0.16, 1.6, 8.6], "900 K": [0.022, 0.15, 1.4, 9.0]}}, "undoped_seebeck_coefficient_microvolt_per_K": {"600 K": -58, "900 K": -65}, "undoped_seebeck_coefficient_with_scattering_by_density_of_states_microvolt_per_K": {"600 K": 436, "900 K": 310}, "undoped_seebeck_coefficient_by_axis_microvolt_per_K": {"a": {"600 K": 513, "900 K": 366}, "b": {"600 K": -351, "900 K": -294}, "c": {"600 K": -531, "900 K": -423}}, "undoped_conductivity_over_relaxation_time_1e18_per_ohm_m_s": {"600 K": 0.0013, "900 K": 0.042}, "undoped_conductivity_over_relaxation_time_by_axis_1e18_per_ohm_m_s": {"a": {"600 K": 0.0015, "900 K": 0.048}, "b": {"600 K": 0.0019, "900 K": 0.058}, "c": {"600 K": 0.00063, "900 K": 0.021}}, "undoped_carriers_of_each_sign_per_cm3": {"600 K": 9600000000000000.0, "900 K": 3.3e+17}, "fermi_level_below_the_valence_band_top_eV": {"300 K": [-0.05, 0.01, 0.15, null], "600 K": [-0.17, -0.04, 0.13, 0.49], "900 K": [-0.3, -0.12, 0.1, 0.46]}, "conductivity_mass_in_electron_masses": {"300 K": [0.37, 0.38, 0.43, null], "600 K": [0.41, 0.41, 0.45, 0.76], "900 K": [0.45, 0.45, 0.49, 0.81]}, "seebeck_mass_in_electron_masses": {"300 K": [0.47, 0.47, 0.49, null], "600 K": [0.49, 0.49, 0.51, 0.8], "900 K": [0.51, 0.52, 0.54, 0.77]}, "highest_power_factor_over_relaxation_time_1e10_W_per_m_K2_s": {"300 K": 3.6, "600 K": 9.7, "900 K": 18}, "doping_at_that_power_factor_per_cm3": {"300 K": 3e+19, "600 K": 8e+19, "900 K": 2e+20}, "seebeck_coefficient_at_that_power_factor_microvolt_per_K": {"300 K": 138, "600 K": 139, "900 K": 130}, "gap_of_these_bands_eV": 0.88}, "structure": {"cell": {"a": 6.044, "b": 14.517, "c": 5.725}, "sites": [["Ag", "4a", 0.25, 0, 0], ["Ba", "4g", 0, 0.25, 0.2568], ["Au", "4d", 0, 0, 0.5], ["Se", "8m", 0, 0.134, 0.7598]], "relaxed_in": "r²SCAN+rVV10", "starting_structure": "a calculated one from the Alexandria database"}, "ground_state": {"method": "r²SCAN+rVV10", "program": "dft", "energy_above_hull_meV_per_atom": 20, "magnetic_order": "none"}, "notes_on_the_results": {"notes": ["The undoped crystal's own electrons and holes change the coefficient by 10 μV/K or more up to 10¹⁸ per cm³ at 900 K, and the second set's often at heavier doping and lower temperature too. Those values hang on the gap, and on giving electrons and holes the same relaxation time. r²SCAN usually makes a gap too narrow. HSE06 gives these bands a gap of 1.26 eV.", "The bands have a gap of 0.88 eV, against a gap of 0.94 eV without spin–orbit coupling.", "Within 0.3 eV of their top, the valence bands have maxima at the zone-boundary point k = (0, 0, 0.5) (one valley). Here k is in the reciprocal axes of the conventional cell. Valleys with a barrier of under 15 meV between them count as one.", "The undoped values hang on the gap, and the coefficient above all on the assumption that electrons and holes have the same relaxation time. At 600 and 900 K the two sets disagree even in its sign, so the bands alone don't settle it. At 600 K they hold only for a perfect crystal, since a real one's defects can outnumber so few carriers. At 300 K the gap is too wide for the sums to give them.", "A null Seebeck coefficient at one doping is where the Fermi level would lie over 0.5 eV beyond the gap, which wasn't calculated."]}, "run_times": {"this_property": ["r²SCAN single point, 2 runs (10 atoms): 10 s (36 k-points) and 19 s (160 k-points) on 4 vCPUs (AMD EPYC).", "r²SCAN single point with band energies (10 atoms, 90 k-points, bands at 106 k-points): 21 s on 16 vCPUs (AMD EPYC).", "r²SCAN single point with band energies, 2 runs (10 atoms, 90 k-points): 17 s (bands at 17 k-points) and 21 s (bands at 30 k-points) on 4 vCPUs (AMD EPYC).", "r²SCAN+SOC single point with band energies, 4 runs (10 atoms, 80 k-points): from 10 s (bands at 15 k-points) to 2.2 min (bands at 218 k-points) on 16 vCPUs, summing to 3.4 min.", "BoltzTraP2, band interpolation and Boltzmann transport (10 atoms, 6 bands, 380 irreducible k-points): 11 s on 4 vCPUs (AMD EPYC).", "BoltzTraP2, band interpolation and search for valleys (10 atoms, 6 bands, 380 irreducible k-points): 8 s on 4 vCPUs (AMD EPYC).", "Together these used 66 vCPU-minutes."]}}